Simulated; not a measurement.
{"formula": "Ba2CaMnN4", "space_group": "Pbca", "property": "relaxed structure and formation energy", "method": {"name": "r²SCAN", "program": "dft", "known_error": "On magnetic metals in our tests, it missed measured formation enthalpies by 0.08 eV per atom and volumes by 2% on average. Its competing phases and elements may have used any of our builds. Put on one zero, their energies agreed within 0.13 meV per atom in nine of ten, but about one magnetic run in fifty ended in another state."}, "notes": ["A learned potential took the relaxation's first steps, and DFT finished it. No distortion of lower symmetry was looked for, except any that an order of spins or orbitals brings, so the crystal may be unstable against one.", "The hull is built from a list of measured and predicted phases of these elements, in the same method. Most of those were relaxed by a learned potential and then loosely by DFT, which in a few left the potential's cell as it was.", "In our tests the cohesive energies of 22 transition metals missed by 0.4 eV per atom on average, and a compound carries its elements' errors in proportion.", "The states at the Fermi level are averaged over about 0.1 eV.", "A label such as Ba1 counts that element's sites, in the structure's order.", "Our list of phases has no other structure of this formula, so none was compared.", "r²SCAN can give a metal moments that are too large, or that the real one lacks, and can choose the wrong order."], "caution": "Some of these results are doubtful; see the notes after them.", "values": {"formation_energy_eV_per_atom": -0.916, "energy_above_hull_meV_per_atom": 0, "cohesive_energy_eV_per_atom": 4.48, "band_gap_eV": 0.0, "states_at_fermi_level_per_eV_per_atom": 0.3, "unenhanced_sommerfeld_coefficient_mJ_per_K2_per_mol_of_atoms": 0.72, "density_g_per_cm3": 5.01, "volume_Å3_per_atom": 17.65, "magnetic_order": "ferromagnetic", "kind_of_order_is_decided_in_this_method": false, "net_moment_μB_per_formula_unit": 1.0, "dimensions_of_bonding": 3, "is_polar": false, "nearest_neighbours_Å": {"Mn–N": 1.72, "Ca–N": 2.38, "Ba–N": 2.65}, "neighbours": {"Ba1": "7 N at 2.65 to 3.14 Å [1 more N at 3.74 Å]", "Ba2": "7 N (4 at 2.65 to 2.87 and 3 at 3.22 to 3.36 Å) and 3 Mn (1 at 3.35, 1 at 3.39 and 1 at 3.46 Å) [1 more N at 3.60 Å]", "Ca": "5 N at 2.38 to 2.49 Å", "Mn": "4 N (1 at 1.72, 1 at 1.73 and 2 at 1.74 Å) [MnN₄ tetrahedron, angles 106 to 114°]", "N1 and N2": "1 Mn at 1.73 to 1.74 Å, 1 Ca at 2.43 to 2.46 Å and 4 Ba (3 at 2.65 to 2.89 and 1 at 3.24 to 3.36 Å)", "N3": "1 Mn at 1.72 Å, 1 Ca at 2.43 Å and 3 Ba (1 at 2.65, 1 at 2.75 and 1 at 3.14 Å)", "N4": "1 Mn at 1.74 Å, 2 Ca at 2.38 and 2.49 Å and 3 Ba (1 at 2.87, 1 at 2.94 and 1 at 3.22 Å)"}, "shortest_distances_of_other_pairs_Å": {"Ca–Mn": 3.07, "Ba–Mn": 3.31, "Ca–Ca": 3.43, "Ba–Ca": 3.5, "Ba–Ba": 3.54}, "lowest_mixture_of_other_formulas": [{"formula": "Ba3Ca3Mn2N8", "space_group": "P2_12_12_1", "share_of_atoms": 0.667, "formation_energy_eV_per_atom": -0.933, "structure_is_by_analogy": true}, {"formula": "Ba3MnN4", "space_group": "Pbca", "share_of_atoms": 0.333, "formation_energy_eV_per_atom": -0.845, "structure_is_by_analogy": true}], "energy_above_that_mixture_meV_per_atom": -12}, "structure": {"cell": {"a": 9.673, "b": 11.564, "c": 10.099}, "sites": [["Ba", "8c", 0.1155, 0.1436, 0.0346], ["Ba", "8c", 0.1887, 0.6169, 0.7405], ["Ca", "8c", 0.036, 0.6046, 0.1151], ["Mn", "8c", 0.2202, 0.6224, 0.4066], ["N", "8c", 0.0971, 0.534, 0.3342], ["N", "8c", 0.137, 0.7266, 0.502], ["N", "8c", 0.1735, 0.1906, 0.2952], ["N", "8c", 0.1735, 0.0374, 0.5058]], "relaxed_in": "r²SCAN", "before_relaxation": {"source": "a guess, made by putting other elements into another crystal's structure, and relaxing or resizing it with learned potentials", "space_group": "Pbca", "cell": {"a": 9.783, "b": 11.605, "c": 10.13}, "sites": [["Ba", "8c", 0.1129, 0.144, 0.0342], ["Ba", "8c", 0.198, 0.6155, 0.7373], ["Ca", "8c", 0.0355, 0.6048, 0.1161], ["Mn", "8c", 0.2205, 0.6225, 0.408], ["N", "8c", 0.0968, 0.535, 0.3355], ["N", "8c", 0.1385, 0.7255, 0.5057], ["N", "8c", 0.1729, 0.1887, 0.2954], ["N", "8c", 0.1737, 0.0381, 0.5081]]}}, "notes_on_the_results": {"notes": ["Through its 7 N, Ba1 shares a face with 1 Ba, edges with 4 Ba, 3 Ca and 3 Mn, and corners with 6 Ba, 2 Ca and 1 Mn. Through its 7 N, Ba2 shares a face with 1 Ba, edges with 3 Ba, 3 Ca and 3 Mn, and corners with 8 Ba, 3 Ca and 1 Mn. Through its 5 N, Ca shares edges with 6 Ba, 1 Ca and 1 Mn, and corners with 5 Ba and 3 Mn. Through its 4 N, Mn shares edges with 6 Ba and 1 Ca, and corners with 2 Ba and 3 Ca.", "The formation energy is relative to bcc Ba, fcc Ca, antiferromagnetic δ-Mn (lower in r²SCAN than its usual form) and N₂ molecules.", "The relaxed crystal is itself among the listed phases, one built by analogy with a form of Ba₂CaMoN₄.", "The magnetic order is undecided, since the lowest states are too close to rank with confidence.", "Any gap is under 0.05 eV. Its Fermi level lies about 0.5 eV above a gap of about 0.8 eV, with 8 electrons between them for every 64 atoms.", "Without a U, r²SCAN may turn an insulating nitride with moments into a metal: in our tests HSE06 opened a gap of over 0.3 eV in 12 of 40 such metals."]}, "run_times": {"relaxation_and_ground_state": ["The learned potential PET-OMat, first guess at the structure, which DFT may not use (64 atoms): 16 s on 4 vCPUs (AMD EPYC).", "r²SCAN single point, 44 runs: from 23 s (64 atoms, 8 k-points, spin-polarised) to 5.8 min (64 atoms, 96 k-points, spin-polarised) on 16 vCPUs, summing to 97 min.", "r²SCAN relaxation, 2 runs (64 atoms, spin-polarised): 76 s (3×3×3 k-mesh, 5 steps) and 93 s (36 k-points, 6 steps) on 16 vCPUs (AMD EPYC).", "r²SCAN single point with band energies, 2 runs (64 atoms, 96 k-points, spin-polarised): 2.1 min (bands at 19 k-points) and 4.4 min (bands at 74 k-points) on 16 vCPUs (AMD EPYC).", "Together these used 28 vCPU-hours."]}}